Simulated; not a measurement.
{"formula": "SrGe3Se4", "space_group": "Pm", "property": "large polarons", "method": {"name": "r²SCAN+rVV10, by Fröhlich's model and Feynman's solution of it, from the band masses, the Born charges and the vibrations at Γ, with the response to a field in r²SCAN", "program": "dft", "known_error": "In our tests on six simple semiconductors and halides, the electrons' coupling lay within 20% of the value that follows from measurements in five (listed by Devreese, arXiv:cond-mat/0004497) and was half of it in CuCl (whose measured phonon we took from memory), and holes, edges of d or f bands and compounds of Pb, Bi or Po weren't tested."}, "notes": ["Spin–orbit coupling is left out. Where an edge is made of the levels of Se, other than s levels, it can change that carrier's mass severalfold, and the other values change with the mass.", "Masses are in electron masses, at the polar phonons' energy from each band edge, and α is the Fröhlich coupling. The model leaves out short-range forces, which can trap a carrier whatever its α.", "Here k is in the reciprocal vectors of the cell that is given."], "caution": "Some of these results are doubtful; see the notes after them.", "structure": {"cell": {"a": 4.351, "b": 3.996, "c": 11.337, "beta": 89.88}, "sites": [["Sr", "1a", 0, 0, 0], ["Ge", "1a", 0.22, 0, 0.4945], ["Ge", "1b", 0.5485, 0.5, 0.2872], ["Ge", "1b", 0.8113, 0.5, 0.7707], ["Se", "1a", 0.4437, 0, 0.7726], ["Se", "1a", 0.9353, 0, 0.2883], ["Se", "1b", 0.4992, 0.5, 0.07], ["Se", "1b", 0.8715, 0.5, 0.5558]], "relaxed_in": "r²SCAN+rVV10", "starting_structure": "a calculated one from the Open Quantum Materials Database"}, "values": {"electron_frohlich_coupling": 0.779, "electron_polaron_binding_meV": 14, "electron_polaron_mass_m_e": 0.35, "hole_frohlich_coupling": 0.872, "hole_polaron_binding_meV": 16, "hole_polaron_mass_m_e": 0.46, "mean_longitudinal_polar_phonon_meV": 18}, "ground_state": {"method": "r²SCAN+rVV10", "program": "dft", "energy_above_hull_meV_per_atom": 76, "magnetic_order": "none"}, "notes_on_the_results": {"notes": ["ε∞ is 12.18 and ε₀ is 26.0, and 1/ε∞ − 1/ε₀, as a mean over directions, is 0.0430. The longitudinal polar modes that screen most lie between 6 and 29 meV. One mean stands for them only roughly.", "Electrons, at the zone-boundary point k = (0.5, 0, 0): the conductivity mass is 0.30, and α uses ⟨√m⟩² = 0.36. Summed over the polar modes, α is 0.78, and with a mean phonon of 18 meV the length √(ħ/2mω) is 24.6 Å. The polaron is bound by 13.9 meV, and its mass is 0.35. With the band's anisotropy, the coupling is taken to add to the polaron's mass as α = 0.89 would in a round band. By direction and band, the masses run from about 0.17 to 1.5 or more, so one mass stands for them only roughly. At 0.28 Å⁻¹ from this edge the band is still within 0.05 eV of it, where even the heaviest fitted mass would put it 0.20 eV away. So the band is flatter along that way than the model takes it to be, or has another valley there, and these carriers' values are rough.", "Holes, at the zone-boundary point k = (0.5, 0, 0): the conductivity mass is 0.39, and α uses ⟨√m⟩² = 0.46. Summed over the polar modes, α is 0.87, and with a mean phonon of 18 meV the length √(ħ/2mω) is 21.4 Å. The polaron is bound by 15.8 meV, and its mass is 0.46. With the band's anisotropy, the coupling is taken to add to the polaron's mass as α = 1.03 would in a round band. By direction and band, the masses run from about 0.18 to 1.0 or more, so one mass stands for them only roughly.", "With so narrow a calculated gap, ε∞ and a light band's mass can be far off, and the polarons' values with them.", "The remaining notes are on the crystal's structure and ground state.", "At its size, the gap in r²SCAN+rVV10 is typically 20 to 40% too narrow, by our tests, and can be under half the real one."]}, "run_times": {"this_property": ["r²SCAN+rVV10 finite-difference Γ-point phonons with their ground state (8 atoms, 196 k-points): 1.9 min on 16 vCPUs (AMD EPYC).", "r²SCAN DFPT permittivity and Born charges with their ground state (8 atoms, 196 k-points, 504-point k-mesh for the density and further k-points of its own for the field's response): 65 s on 16 vCPUs (AMD EPYC).", "r²SCAN+rVV10 single point with band energies (8 atoms, 120 k-points, bands at 105 k-points): 21 s on 16 vCPUs (Intel Xeon).", "Together these used 53 vCPU-minutes."]}}